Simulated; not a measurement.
{"material": "amorphous Si₅₉C₄₁ at 2.500 g/cm³", "nominal_atomic_percent": {"C": 41.0, "Si": 59.0}, "how_its_cells_were_made": "Learned potentials (NEPs) cooled 6 melts of about 100 atoms (starting temperature 3400 to 3700 K) at 120 to 500 K/ps, at the stated density. Of several coolings of each, the amorphous one of lowest energy was annealed by the learned potential PET-MAD. The amorphous ones were 6 from the NEP fitted to PBEsol. VASP, in r²SCAN+rVV10 without spin, then relaxed each glass's atoms at 0 K. Springs hindered gas molecules from forming while it was hot. The density is an input. So fast a quench leaves far more dangling bonds than a real film has, and the composition may really crystallise or unmix.", "cell": "Number 2 of 6. One cell's values scatter about the glass's.", "atoms_in_the_cell": {"C": 41, "Si": 59}, "structure": {"method": "A learned potential's quench, last relaxed in r²SCAN+rVV10 by our DFT code.", "cubic_cell_side_angstrom": 11.26, "positions_angstrom": {"C": [[5.52, 9.94, 5.95], [2.36, 4.76, 7.67], [6.85, 1.45, 6.9], [7.85, 8.64, 10.42], [6.64, 7.14, 6.25], [0.72, 5.57, 0.91], [8.87, 5.26, 4.88], [2.02, 7.95, 2.06], [8.15, 6.9, 2.05], [3.89, 1.87, 8.56], [5.17, 8.16, 8.86], [4.44, 3.87, 11.04], [5.93, 6.58, 0.41], [3.14, 5.61, 2.19], [0.35, 6.7, 6.57], [7.0, 2.74, 4.09], [0.09, 5.95, 9.47], [10.6, 8.32, 0.56], [7.74, 9.72, 7.51], [4.17, 2.84, 5.78], [4.93, 1.25, 0.25], [8.92, 5.8, 10.59], [9.6, 3.93, 7.78], [5.96, 5.47, 3.65], [10.97, 1.49, 6.41], [7.16, 3.77, 1.18], [4.37, 3.0, 2.68], [8.22, 9.88, 2.15], [6.71, 4.2, 6.62], [5.39, 8.35, 3.18], [3.63, 7.21, 4.99], [6.62, 3.0, 9.23], [2.84, 10.04, 3.96], [8.47, 0.1, 4.72], [3.05, 6.52, 10.25], [9.24, 8.25, 4.94], [5.61, 0.14, 3.19], [9.21, 7.07, 7.75], [6.02, 10.98, 9.23], [11.12, 7.0, 3.47], [11.06, 9.99, 3.39]], "Si": [[6.04, 2.71, 5.74], [3.67, 3.47, 7.5], [7.64, 5.6, 0.67], [10.72, 6.48, 11.17], [6.27, 6.88, 2.43], [8.71, 8.47, 0.92], [9.07, 0.33, 1.52], [0.03, 9.45, 10.32], [9.76, 0.22, 10.49], [6.07, 2.93, 11.07], [5.35, 8.13, 5.23], [11.19, 7.85, 5.17], [9.97, 1.45, 4.87], [4.07, 5.71, 3.89], [1.13, 9.87, 4.87], [10.44, 2.67, 10.97], [6.09, 3.77, 2.83], [3.31, 3.59, 4.25], [7.89, 10.28, 9.34], [9.94, 4.58, 9.54], [8.2, 7.03, 9.34], [1.81, 5.17, 9.42], [1.24, 0.48, 6.42], [5.76, 1.43, 8.47], [11.09, 2.63, 7.77], [6.0, 8.31, 10.69], [4.43, 1.24, 2.09], [7.01, 5.52, 5.35], [11.16, 0.54, 2.91], [2.4, 6.71, 0.75], [3.07, 1.4, 5.27], [4.58, 5.65, 10.79], [6.17, 6.74, 8.12], [7.23, 0.99, 3.6], [9.27, 6.72, 3.7], [2.51, 10.03, 9.9], [9.21, 9.81, 3.88], [2.29, 0.8, 8.62], [1.3, 3.83, 0.19], [2.3, 6.43, 6.78], [9.83, 5.53, 6.67], [10.99, 7.34, 8.26], [3.37, 3.92, 1.42], [5.83, 9.66, 7.86], [3.33, 8.37, 3.38], [5.66, 4.41, 8.21], [6.27, 9.83, 2.43], [4.38, 10.87, 4.76], [7.82, 3.09, 7.68], [4.89, 10.76, 10.74], [2.38, 0.45, 3.06], [8.8, 2.89, 1.66], [3.54, 2.24, 10.42], [0.26, 8.52, 2.26], [1.25, 6.11, 2.61], [3.25, 7.91, 8.91], [7.3, 11.02, 6.22], [8.82, 3.42, 4.12], [8.26, 8.15, 6.56]]}}, "density": {"method": "It's an input.", "g_per_cm3": 2.5}, "pressure": {"method": "The static pressure at that density, in r²SCAN+rVV10 by our DFT code.", "known_error": "It was within 1.5 GPa of VASP's in 19 films. It depends on the quench, and isn't a prediction of a deposited film's stress.", "gpa": -9.0}, "thermal_conductivity": {"method": "Calculated by the harmonic theory of Allen and Feldman, in r²SCAN+rVV10 without spin, by our plane-wave PAW DFT code. That relaxed the cell's atoms again at its volume, to 0.003 eV/Å, and found its force constants by perturbation theory, at 500 eV and the k-point (¼, ¼, ¼). They were interpolated to 4×4×4 wavevectors. The long-ranged forces of the Born charges are left out in this cell, where the filled and empty levels at that k-point, which may be a defect's, lie within 0.5 eV, and the levels there are smeared by 0.05 eV. A mode's diffusivity sums its couplings to the others by the heat flux, and we gave that sum's delta function a Gaussian's standard deviation of 1.5 meV, which is four spacings of the lower half of the modes. The modes have Bose–Einstein statistics, and the structure is frozen at every temperature. Anharmonicity, the long free paths of sound waves, any electrons' heat and a film's interfaces are left out.", "known_error": "It failed its check, and can read far too low. For 17 films of silicon nitride, silicon and carbon at room temperature, it gave a median 0.7 of the measured value, and 0.4 to 1.0 for eight in ten. It told them apart no better than one constant does. Hydrogenated silicon came out at a third of the measured value, and a bulk diamond-like carbon at under a tenth. Three carbon films read 0.8 to 1.5 at room temperature, and 0.4 to 0.9 at 100 K.", "cautions": ["Some of these results are doubtful; see the notes after them."], "at_300_k_w_per_m_k": 0.959, "along_x_y_and_z_at_300_k_w_per_m_k": [0.932, 0.995, 0.951], "by_temperature_w_per_m_k": {"100 K": 0.43, "150 K": 0.652, "200 K": 0.799, "250 K": 0.895, "300 K": 0.959, "400 K": 1.04, "500 K": 1.08, "600 K": 1.1}, "notes_on_the_results": {"cautions": ["In this cell, halving or doubling the Gaussian changes the value at 100 K by 17%."]}}, "run_times": ["r²SCAN+rVV10 relaxation, perturbation theory and Allen–Feldman sums in our DFT code (100 atoms): 474 s on 16 vCPUs (AMD EPYC)."]}